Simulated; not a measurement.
{"formula": "Ga4SbAs3", "space_group": "P-43m", "property": "point defect", "of": {"defect": "interstitial H"}, "method": {"name": "r²SCAN+rVV10 supercell at one k-point, searched from several starting structures in PBEsol, corrected for its size, and set against HSE06's band edges, with the energies of the states that are stable or nearly so from a larger supercell of 96 atoms", "program": "VASP 6.6.1, with our DFT code for the band edges and the permittivity, and pydefect 0.10.1 for the correction", "known_error": "Hydrogen's levels were 0.07 eV from measured ones on average in eight semiconductors; formation energies were 0.5 eV off for Schottky and Frenkel pairs, nearly all in halides, and a like calculation of neutral oxygen vacancies was 0.8 eV off; those tests had no larger supercell."}, "notes": ["Charges from +1 to −1 were calculated, in a supercell of 48 atoms whose images lie 10.0 Å apart. There, at one mean-value k-point, away from Γ, VASP relaxed 16 defect structures with PBEsol, and then, with r²SCAN+rVV10, the best at each charge that the defect held. A relaxation stops, often at its first step in the second functional, once it is predicted to gain under 4 meV more in the first or 8 meV in the second, and that gain is counted. One that runs out of steps may have up to 50 meV left. The size correction (after Kumagai and Oba) uses a static permittivity of 13.4, from our DFT code's perturbation theory with r²SCAN. That functional gives this crystal a direct gap of only 0.49 eV, so the permittivity is a rough one, from a coarse k-mesh that avoids the points of high symmetry.", "H₂ is taken as no richer than at 1000 K and 1 bar, and all else is at 0 K.", "Only its likeliest places were calculated, so a lower one may have been missed. Only the nearest neighbours are listed, so longer bonds may be left out.", "The remaining notes are on the crystal's structure and ground state.", "With spin–orbit coupling a gap in r²SCAN+rVV10 is usually too narrow, so it needn't be nearer the real one than the gap without."], "caution": "The crystal's structure or ground state is in some doubt; see the notes after the results.", "structure": {"cell": {"a": 5.764}, "sites": [["Ga", "4e", 0.2584, 0.2584, 0.2584], ["Sb", "1a", 0, 0, 0], ["As", "3c", 0, 0.5, 0.5]], "relaxed_in": "r²SCAN+rVV10", "starting_structure": "an ordered model of a disordered alloy, made by putting other elements into a structure from the Materials Project or the Crystallography Open Database and relaxing it with the learned potential PET-OMat"}, "values": {"host_band_gap_eV": 0.83, "stable_charges": [1, -1], "further_charges_may_be_stable": true, "transition_levels": [{"charges": "+1/-1", "above_valence_band_eV": 0.51, "below_conduction_band_eV": 0.32}], "formation_energy_with_fermi_level_at_valence_band_top_eV": {"+1": 1.54, "-1": 2.56}, "formation_energy_with_fermi_level_in_mid_gap_eV": 1.95, "growth_for_these_energies": {"favours_the_defect": "most", "chemical_potentials_from_elements_at_0_K_eV": {"H": -0.71}, "in_equilibrium_with": ["H₂ gas at 1000 K and 1 bar"]}}, "ground_state": {"method": "r²SCAN+rVV10", "program": "our DFT code", "energy_above_hull_meV_per_atom": 29, "magnetic_order": "none"}, "notes_on_the_results": {"notes": ["Aligned by the mean electrostatic potential, HSE06's valence-band top lies 0.15 eV below r²SCAN+rVV10's, and its conduction-band bottom 0.24 eV above r²SCAN+rVV10's, whose gap is 0.45 eV with the supercell's settings. These values leave out spin–orbit coupling, which narrows the ground state's gap by 0.14 eV. Unless it is said below, a deep level stays put while those edges move, so its depth changes by that edge's shift.", "With r²SCAN+rVV10, VASP also relaxed the states that are stable or nearly so in a larger supercell, of 96 atoms whose images lie 14.1 Å apart, and corrected them likewise. That changed their energies by +0.03 eV at +1 and −0.08 eV at −1. The results include those changes, while the structures and the energy of any state that wasn't run there are the first cell's. Counting from the valence-band top, the first cell alone gave (+1/−1) at 0.56 eV.", "Not every state passed its checks in the larger supercell: at a charge of 0, a carrier that was held in the first cell didn't stay localised there. So that cell gives no settled energy at a charge of 0. Any figure for that charge is only rough, and takes its change from the nearest states that passed, as −0.03 eV at 0.", "The level (+1/−1) takes more than one electron at once, but the energy at a charge of 0 isn't settled, so a negative U isn't shown.", "At a charge of +1, it has 1 As at 1.52 Å. At a charge of −1, it has 2 Ga at 1.78 to 2.02 Å.", "The remaining notes are on the crystal's structure and ground state.", "In r²SCAN+rVV10, a gap as narrow as this crystal's is often half the real one, or less."]}, "run_times": {"this_property": ["Our DFT code, r²SCAN single point, 2 runs (8 atoms): 6 s (54 k-points) and 8 s (256 k-points) on 4 vCPUs (AMD EPYC).", "Our DFT code, r²SCAN single point with band energies, 3 runs (8 atoms): from 4 s (5×5×5 k-mesh, bands at 4 k-points) to 14 s (128 k-points, bands at 48 k-points) on 4 vCPUs (AMD EPYC), summing to 25 s.", "Our DFT code, HSE06 single point with band energies (8 atoms, 5×5×5 k-mesh, bands at 1 k-point): 26 s on 16 vCPUs (AMD EPYC).", "Our DFT code, r²SCAN DFPT permittivity and Born charges with their ground state (8 atoms, 54 k-points): 3.7 min on 4 vCPUs (Intel Xeon Platinum 8259CL).", "Our DFT code, r²SCAN DFPT Γ-point phonons with their ground state (8 atoms, 54 k-points): 6.3 min on 4 vCPUs (AMD EPYC 9R45).", "pydefect, finite-size charge corrections, 18 runs: 2 to 3 s each on 4 vCPUs (AMD EPYC), summing to 41 s.", "Its runs, timed or not, include those on the perfect crystal, and any on an element, but not those behind its hull of competing phases."]}}